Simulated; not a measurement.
{"formula": "Rb2CaP2O6", "space_group": "R-3m", "property": "refractive index and optical absorption", "method": {"name": "r²SCAN by independent particles, moved to HSE06's gap, without excitons, local fields, phonons or spin–orbit coupling", "program": "dft", "known_error": "In our tests on 54 crystals with direct gaps over 1.2 eV, it missed the refractive index measured below the gap by 3% on average, while Abbe numbers were about a quarter too high, and absorption near the edge was often only half the measured."}, "notes": ["The onsets share the error of HSE06's gap. In our tests on 19 crystals other than halides to which it gave over 6 eV, HSE06 missed the measured gap, mostly an edge of absorption, by 0.65 eV on average, and was usually too narrow.", "The remaining notes are on the crystal's structure and ground state.", "The gap in r²SCAN is typically 20 to 30% too narrow, by our tests."], "values": {"refractive_index_at_long_wavelengths": 1.65, "electronic_permittivity": 2.72, "refractive_index_at_589_nm": 1.67, "refractive_index_at_589_nm_by_polarisation": {"across c": 1.67, "along c": 1.66}, "birefringence_at_long_wavelengths": 0.014, "birefringence_at_589_nm": 0.013, "abbe_number": 63, "onset_of_direct_absorption_at_1_per_μm_eV": 7.44, "onset_above_band_gap_eV": 1.05, "onset_of_direct_absorption_at_10_per_μm_eV": 7.71, "direct_absorption_at_589_nm_per_μm": 0, "efficiency_of_an_ideal_solar_cell_0.5_μm_thick_by_direct_absorption_percent": 0.0}, "structure": {"cell": {"a": 5.883, "c": 17.136}, "sites": [["Rb", "6c", 0, 0, 0.2281], ["Ca", "3a", 0, 0, 0], ["P", "6c", 0, 0, 0.4362], ["O", "18h", 0.1445, 0.8555, 0.5889]], "relaxed_in": "r²SCAN", "starting_structure": "a calculated one from the Alexandria database"}, "ground_state": {"method": "r²SCAN", "program": "dft", "energy_above_hull_meV_per_atom": 0, "magnetic_order": "none"}, "notes_on_the_results": {"notes": ["Every transition is moved up by 1.02 eV, which makes the least direct gap 7.18 eV, as in HSE06. The band gap in HSE06 is 6.39 eV, and without phonons nothing is absorbed between the two.", "The transition across r²SCAN's least direct gap, at Γ, is forbidden or nearly so: its Kane energy 2|p|²/m is under 0.01 eV. The first transition at that point whose mean Kane energy is 1 eV or more lies 0.84 eV higher.", "Some polarisation reaches 1 per μm at 7.35 eV, and at 7.58 eV all of them do, a spread of 0.23 eV. By axis, it is first reached at 7.58 eV across c and 7.35 eV along c.", "Up to 14 eV, the mean ε₂, smoothed by 0.1 eV, has peaks of 3.7 at 9.1 eV, 3.0 at 10.1 eV, 2.8 at 11.3 eV and 2.5 at 12.4 eV."]}, "run_times": {"this_property": ["HSE06 single point with band energies (11 atoms, 50 k-points, bands at 2 k-points): 13 s on 16 vCPUs (AMD EPYC).", "r²SCAN single point with independent-particle optics (11 atoms, 100 k-points, 81 bands, k·p interpolation between the k-points): 25 s on 4 vCPUs (AMD EPYC).", "r²SCAN single point with independent-particle optics (11 atoms, 100 k-points, 1 k-point for the optics, 30 empty bands): 8 s on 4 vCPUs (AMD EPYC).", "Together these used 5.7 vCPU-minutes."]}}